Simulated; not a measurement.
{"formula": "NaTi2N3", "space_group": "Cmcm", "property": "refractive index and optical absorption", "method": {"name": "r²SCAN by independent particles, moved to HSE06's gap, without excitons, local fields, phonons or spin–orbit coupling", "program": "dft", "known_error": "In our tests on 54 crystals with direct gaps over 1.2 eV, it missed the refractive index measured below the gap by 3% on average, while Abbe numbers were about a quarter too high, and absorption near the edge was often only half the measured."}, "caution": "Some of these results are doubtful; see the notes after them.", "structure": {"cell": {"a": 10.39, "b": 6.653, "c": 4.233}, "sites": [["Na", "4c", 0, 0.1331, 0.25], ["Ti", "8g", 0.1677, 0.6571, 0.25], ["N", "4c", 0, 0.7557, 0.25], ["N", "8g", 0.1952, 0.3609, 0.25]], "relaxed_in": "r²SCAN", "starting_structure": "a calculated one, made by putting other elements into a structure from the Materials Project or the Crystallography Open Database and relaxing it with the learned potential PET-OMat"}, "values": {"refractive_index_at_long_wavelengths": 3.12, "electronic_permittivity": 9.8, "refractive_index_at_589_nm": 2.89, "refractive_index_at_589_nm_by_polarisation": {"along a": 3.18, "along b": 2.3, "along c": 3.17}, "birefringence_at_long_wavelengths": 0.633, "birefringence_at_589_nm": 0.879, "abbe_number": null, "onset_of_direct_absorption_at_1_per_μm_eV": 0.82, "onset_above_band_gap_eV": 0.0, "onset_of_direct_absorption_at_10_per_μm_eV": 2.78, "direct_absorption_at_589_nm_per_μm": 8.9, "efficiency_of_an_ideal_solar_cell_0.5_μm_thick_by_direct_absorption_percent": 26.1}, "ground_state": {"method": "r²SCAN", "program": "dft", "energy_above_hull_meV_per_atom": 73, "magnetic_order": "none"}, "notes_on_the_results": {"notes": ["Every transition is moved up by 0.56 eV, which makes the least direct gap 0.82 eV, as in HSE06. That is also its band gap.", "The transition across r²SCAN's least direct gap, at Γ, is allowed: its Kane energy 2|p|²/m is 1.43 eV, as a mean over polarisations (0.00 along a, 4.3 along b and 0.00 along c).", "Some polarisation reaches 1 per μm at 0.82 eV, and at 2.38 eV all of them do, a spread of 1.56 eV. By axis, it is first reached at 2.38 eV along a, 0.82 eV along b and 1.05 eV along c.", "Up to 8 eV, the mean ε₂, smoothed by 0.1 eV, has peaks of 5.3 at 1.0 eV, 9.8 at 4.6 eV and 7.0 at 7.0 eV.", "Light of 589 nm lies above the direct gap, so the index there is the real part of a complex one, which we haven't tested and which can change fast with the wavelength. The mean index rises by 0.1420 from 656 to 486 nm, for an Abbe number of 13.3, which doesn't count, since the crystal absorbs at or near those wavelengths.", "The mean indices, the absorption, its onsets and the efficiency are from n and k averaged over the three principal polarisations, whose permittivities are the eigenvalues of the complex tensor. The electronic permittivity is the mean of those eigenvalues in the static limit, and so needn't be the mean index squared. At 589 nm the three polarisations have indices of 2.30, 3.17 and 3.18, and coefficients 4πk/λ of 11, 16 and 0.30 per μm. Where the polarisations differ much, a real film or powder can be far from their mean, depending on its grains' size and orientation.", "Sunlight (AM1.5G) offers 53.3 mA/cm² above the band gap of 0.82 eV, of which a film 500 nm thick on a mirror, with no reflection at its front, absorbs 53.2. With only the radiative loss of a perfect absorber with that gap, a film's efficiency would be 26.1%. That is as uncertain as the absorption near the edge.", "The shift exceeds the gap that it corrects, so the strength of the absorption near the edge is uncertain.", "The onsets share the error of HSE06's gap. In our tests on 27 semiconductors to which it gave under 1 eV, HSE06 missed the measured gap by 0.2 eV on average.", "The remaining notes are on the crystal's structure and ground state.", "The crystal lies 73 meV per atom above another structure of this formula, one from our own calculations in space group P-3m1.", "In r²SCAN, a gap as narrow as this crystal's is often half the real one, or less."]}, "run_times": {"this_property": ["HSE06 single point with band energies, 2 runs (12 atoms, 147 k-points): 14 s (bands at 5 k-points) and 20 s (bands at 2 k-points) on 16 vCPUs (AMD EPYC).", "HSE06 single point (12 atoms, 147 k-points): 11 s on 16 vCPUs (AMD EPYC).", "r²SCAN single point with independent-particle optics (12 atoms, 252 k-points, 63-point k-mesh for the optics, 102 bands, k·p interpolation between the k-points): 41 s on 4 vCPUs (Intel Xeon).", "r²SCAN single point with independent-particle optics (12 atoms, 252 k-points, 1 k-point for the optics, 35 empty bands): 23 s on 4 vCPUs (Intel Xeon).", "Together these used 16 vCPU-minutes."]}}